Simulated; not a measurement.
{"formula": "LiZnFeF6", "space_group": "P321", "property": "band gap", "method": {"name": "HSE06, without phonons or spin–orbit coupling", "program": "dft", "known_error": "In our tests on 44 magnetic insulators of 3d metals, HSE06 missed the measured gap, mostly an edge of absorption, by 0.7 eV on average, and was usually too wide."}, "notes": ["Whether the gap is direct is judged in the zone of the magnetic cell, which is twice as large as the crystal's primitive cell and folds its bands.", "Excitations within a partly filled d shell can absorb light far below this gap.", "The remaining notes are on the crystal's structure and ground state.", "r²SCAN+U can choose the wrong magnetic order, or give one to a crystal that really has none."], "structure": {"cell": {"a": 8.56, "c": 4.53}, "sites": [["Li", "1a", 0, 0, 0], ["Li", "2d", "1/3", "2/3", 0.4958], ["Zn", "3e", 0.6473, 0, 0], ["Fe", "3f", 0.3146, 0, 0.5], ["F", "6g", 0.1076, 0.5377, 0.2636], ["F", "6g", 0.1095, 0.8858, 0.2392], ["F", "6g", 0.2188, 0.7798, 0.7306]], "relaxed_in": "r²SCAN+U (U = 2.5 eV on Fe)", "starting_structure": "a guess, made by putting other elements into another crystal's structure, and relaxing or resizing it with learned potentials"}, "values": {"band_gap_eV": 5.13, "gap_type": "direct", "least_direct_gap_eV": 5.13, "sizes_of_the_largest_moments_within_atomic_spheres_μB": {"Fe": 4.12}}, "ground_state": {"method": "r²SCAN+U", "program": "dft", "energy_above_hull_meV_per_atom": 0, "band_gap_eV": 3.64, "magnetic_order": "antiferromagnetic"}, "run_times": {"this_property": ["HSE06 single point with band energies (54 atoms, 18 k-points, bands at 3 k-points, spin-polarised): 3.1 min on 32 vCPUs (Intel Xeon)."]}}